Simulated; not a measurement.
{"property": "capture of carriers at a defect's level", "host": "monoclinic HfO₂", "formula": "HfO2", "space_group": "P2_1/c", "defect": "Mg on a site of Hf next to Mg on a site of Hf", "symbol": "Mg_Hf–Mg_Hf", "level": "(-2/-3)", "method": "Every value is calculated by DFT, and not measured, in our plane-wave PAW DFT code. Each is under its method's name: the screened hybrid HSE06; DD-r²SCAN, which is r²SCAN with a share of 1/ε∞ = 0.22 of unscreened exact exchange; the middle-range hybrid HISS; or plain r²SCAN, whose gap is too narrow. The cell has 144 sites, on r²SCAN's lattice, with one mean-value k-point and smooth cutoffs centred on 510 eV (HSE06 and HISS) and 540 eV (DD-r²SCAN and r²SCAN). Each charge's start came from a search of many sites, shapes and spins in r²SCAN and HSE06, on an earlier build, or from further HSE06 relaxations that bettered it. HSE06 relaxed those starts. To find two states that a downhill path joins, one charge's structure is then given the other charge and relaxed. Each method relaxed both states at those spins, and followed each along the line through the minima, with closed shells kept unpolarised. Lower electronic states were searched for at both minima's structures, and not at the other points. The points take a looser SCF tolerance than the default, which moved a test's energy by under 0.2 meV. Where the carrier leaves its orbital on the defect, the difference of the two curves is extended as a straight line. Levels have Kumagai and Oba's correction (Phys. Rev. B 89, 195205), and count from that method's own band edges. The ions beyond the cell are added, as a second vibration that a point charge displaces, to the relaxation energies, Huang–Rhys factors, light, barriers and cross-sections. Cross-sections follow Alkauskas, Yan and Van de Walle (Phys. Rev. B 90, 075202), on each method's anharmonic curves. All take HSE06's electron–phonon coupling with the bands within 26 meV of the edge, uncorrected for the cell's charge, and a point charge's Sommerfeld factor at HSE06's harmonic mean mass. That analysis is by our own code. There is no spin–orbit coupling, dispersion term, vibrational entropy or narrowing of the gap by vibrations.", "lab_check": {"result": "This kind missed most of the marks that were set before it was compared with measurements. Only its levels passed. The figures are HSE06's, mostly for Si, Ge and GaN, and no gate oxide or silicon nitride was checked.", "levels": "Passed in HSE06 and DD-r²SCAN, and missed in the other two. 55 of 57 were found, and missed by 0.13 eV on average (10% of the gap), and by up to 0.67. DD-r²SCAN's missed by 0.13, HISS's by 0.18 and r²SCAN's by 0.28. Differences within a host missed by 0.14 eV, which is 90% of their mean size, though those over 0.2 eV had the right sign in 93% of pairs. The only three in oxides (Ga₂O₃ and ZnO) were all about 0.4 eV too shallow (34 to 71% of their depth). HSE06's gaps of GaN and AlN are 8% too narrow, and the other hybrids' 5 to 16% too wide. Oxides' gaps may be further off.", "relaxation_energies": "Missed. 20 were too large by 0.17 eV on average (53% of the measured mean), as an offset and not a factor, and the other hybrids' were larger still. In GaN about 0.07 eV of that comes from how the measured ones are defined. Changes within a host were good to 28%, and those over 0.1 eV had the right sign in 96% of pairs. Ten phonon energies were 37% too low, largely as they leave out the ions beyond the cell.", "light": "Missed. All 16 energies were too low, by 0.45 eV on average (17%; DD-r²SCAN's missed by 12% and HISS's by 11%) and by up to 1.3 in ZnO, though changes over 0.2 eV within a host all had the right sign. Ten widths in GaN were within 11% on average, but their order was unreliable.", "cross_sections": "Missed badly. 30 of 44 got a value. The 16 that release under three times their relaxation energy were off by a median factor of 10, and by up to 10⁵. The other 14 were off by a median factor of about 6,000, and by up to 10¹⁰ or more, nearly all too low, as were all 7 at attractive centres.", "barriers": "Missed. The cross-sections' own had a value for only 11, which missed by 0.02 eV on average, or as much as their size. Of the 16 classical barriers on the curves, 8 were under 0.1 eV, and the rest were 0.12 to 2.3 eV. So a high barrier or a small cross-section here doesn't show that the real capture is slow."}, "known_error": "A random sample, of 69 levels of 25 defects, was repeated in HSE06 in a cell about twice as large, at one k-point. In gaps over 2 eV the levels moved by 0.3% of the gap on average, the relaxation energies by 1.5% of their mean and the barriers by 5% of theirs. In narrower gaps those were 1.3%, 7% and 27%, the last mostly in a few cases. Cross-sections typically moved under twofold, but at worst by over 10⁵ (in Ge). By the later, fuller set of those repeats, about one in nine distances between the minima, and one in seven Huang–Rhys factors, moved by 10% or more. Searching 26 crossings in all coordinates changed their barriers by about 20% of their mean, and lowered 5 by over 0.1 eV. In a small cell, VASP's HSE06 repeated 172 sums of the two relaxation energies to 0.3% of their mean in the wider gaps, and to 0.5% in the narrower. In one more it ended in another electronic state, and was 55% higher. A barrier that rests on an extended curve is rough. Searching 61 defects again, with three times the random moves, found a lower state at 7 of their 183 stable charges (4%).", "definitions": "Q is the mass-weighted distance along the straight line from the higher charge's minimum (x = 0) to the lower's (x = 1). A charge's relaxation energy is its energy at the other's structure above its own minimum. Its phonon energy is from the cell's curvature along Q about that minimum, and its Huang–Rhys factor counts the phonons in its relaxation. A barrier on the curves is the least classical energy at which the two states meet, with the carrier at its band's edge. Tunnelling or a crossing off the line can make a real activation energy far lower, and a repulsive centre's field adds to it. Marcus's is (released − λ)²/4λ, for the mean relaxation energy λ, where the two are within twofold. A capture is inverted if it releases more than the final charge's relaxation energy. Light's energies are vertical ones, between the level and that band's edge. They're given where they lie in the gap and both charges keep the carrier on the defect, and don't show that it glows. A width is at half height, for a Gaussian. It takes one vibration along the line for all those in the cell, and so is narrower than they would give wherever soft and stiff ones both take part. A cross-section is for direct capture by many phonons alone, into one final structure, and is the coefficient over √(3kT/m), with the density-of-states mass. It leaves out capture through excited or hydrogen-like states, other vibrations, Auger capture and light, so a real one can be far larger. The carrier is taken to be in its band, though many oxides trap holes by themselves. A host's atom between the sites, with an empty site beside it, has sometimes just swung aside by about 1 Å, with its bonds whole. A small v is a vacancy.", "notes_with_values_in_HSE06_unless_they_name_another_method": ["In this host HSE06 traps a hole with no defect, about 0.11 eV from its band's edge. So a defect binds one only by as much as its level is deeper than that.", "Some of these results are doubtful; see the notes after them."], "band_gap_eV": {"HSE06": 5.72, "DD-r²SCAN": 6.58, "HISS": 6.58, "r²SCAN": 4.59}, "level_above_valence_band_eV": {"HSE06": 2.48, "DD-r²SCAN": 2.64, "HISS": 2.96, "r²SCAN": 1.46}, "distance_between_the_minima_u½Å": {"HSE06": 5.89, "DD-r²SCAN": 5.91, "HISS": 5.91, "r²SCAN": 5.68}, "longest_move_of_an_atom_Å": {"HSE06": 0.93, "DD-r²SCAN": 0.94, "HISS": 0.93, "r²SCAN": 0.95}, "part_of_each_relaxation_energy_from_ions_beyond_the_cell_eV": 0.28, "states": [{"charge": -2, "net_spin_μB": 0, "structure_in_HSE06": "One Mg lies on a 7-fold site of Hf, with 7 O at 2.02 to 2.32 Å. One Mg lies on a 7-fold site of Hf, with 6 O at 2.05 to 2.32 Å. Those two atoms are 3.62 Å apart. Of the host's other atoms, these have drawn together: O–O from 2.79 to 1.45 Å.", "relaxation_energy_eV": {"HSE06": 3.04, "DD-r²SCAN": 3.21, "HISS": 3.89, "r²SCAN": 1.74}, "phonon_energy_meV": {"HSE06": 80, "DD-r²SCAN": 79, "HISS": 87, "r²SCAN": 69}, "Huang_Rhys_factor": {"HSE06": 38.0, "DD-r²SCAN": 40.0, "HISS": 45.0, "r²SCAN": 25.0}}, {"charge": -3, "net_spin_μB": 1, "structure_in_HSE06": "One Mg lies on a 7-fold site of Hf, with 7 O at 2.03 to 2.44 Å. One Mg lies on a 7-fold site of Hf, with 7 O at 2.06 to 2.46 Å. Those two atoms are 3.55 Å apart.", "relaxation_is_a_rough_one_from_an_extended_curve_in": "HSE06, DD-r²SCAN, HISS and r²SCAN", "relaxation_energy_eV": {"HSE06": 4.16, "DD-r²SCAN": 4.4, "HISS": 4.74, "r²SCAN": 3.81}, "phonon_energy_meV": {"HSE06": 27, "DD-r²SCAN": 29, "HISS": 30, "r²SCAN": 24}, "Huang_Rhys_factor": {"HSE06": 150.0, "DD-r²SCAN": 150.0, "HISS": 150.0, "r²SCAN": 150.0}}], "electron_capture": {"reaction": "Mg_Hf–Mg_Hf(-2) + e⁻ → Mg_Hf–Mg_Hf(-3)", "centre": "repulsive", "energy_released_eV": {"HSE06": 3.24, "DD-r²SCAN": 3.94, "HISS": 3.62, "r²SCAN": 3.12}, "barrier_rests_on_an_extended_curve_in": "HSE06, DD-r²SCAN, HISS and r²SCAN", "barrier_on_the_curves_eV": {"HSE06": 0.08, "DD-r²SCAN": 0.02, "r²SCAN": 0.05}, "Marcus's_barrier_eV": {"HSE06": 0.01, "DD-r²SCAN": 0.0, "HISS": 0.03}, "no_cross_section": "No usable electron–phonon coupling was obtained."}, "hole_capture": {"reaction": "Mg_Hf–Mg_Hf(-3) + h⁺ → Mg_Hf–Mg_Hf(-2)", "centre": "attractive", "energy_released_eV": {"HSE06": 2.48, "DD-r²SCAN": 2.64, "HISS": 2.96, "r²SCAN": 1.46}, "barrier_rests_on_an_extended_curve_in": "r²SCAN", "Marcus's_barrier_eV": {"HSE06": 0.09, "DD-r²SCAN": 0.09, "HISS": 0.11}, "no_cross_section": "No usable electron–phonon coupling was obtained."}, "agreement_between_methods": {"the_level_lies": {"in the gap's lower half": "HSE06, DD-r²SCAN, HISS and r²SCAN"}, "the_lower_barrier_on_the_curves_is": {"the electron's": "HSE06, DD-r²SCAN, HISS and r²SCAN"}, "the_electron's_capture_is": {"not inverted": "HSE06, DD-r²SCAN, HISS and r²SCAN"}, "the_hole's_capture_is": {"not inverted": "HSE06, DD-r²SCAN, HISS and r²SCAN"}, "range_of_λ_among_the_hybrids_as_percent_of_its_mean": 18}, "atoms_in_HSE06": {"orbital_that_takes_the_carrier": "By Löwdin's projections at x = 0.5 and one k-point, which can make like atoms differ, it has 48% on O2 (mostly p) and 31% on O11 (mostly p), and 3% on the half of the atoms that is furthest from the defect.", "bonds_and_near_distances_that_change_most_Å_from_-2_to_-3": ["O11–O2 1.453 → 2.726", "O2–Mg2 3.121 → 2.167", "Hf3–O2 2.937 → 3.756", "O7–Mg1 2.240 → 2.444", "O9–Mg2 2.263 → 2.465", "Hf3–O11 2.173 → 1.984"], "columns": "atom | place at x = 0, in Å from the defect's middle | move to x = 1, in Å | moments at x = 0 and 1, in μB | Bader charges likewise", "nearest_atoms": ["Mg1 | -0.23 -1.20 1.34 | 0.08 0.05 0.12 | 0.00 0.01 | 1.77 1.77", "Mg2 | 0.23 1.20 -1.34 | 0.06 0.01 0.18 | 0.00 0.01 | 1.76 1.77", "O1 | -0.83 -2.55 -0.04 | 0.01 0.03 0.02 | 0.00 0.00 | -1.45 -1.44", "O2 | 0.92 0.47 1.62 | 0.14 -0.07 -0.92 | 0.00 0.82 | -0.76 -0.87", "O3 | 1.96 2.14 -0.77 | 0.08 0.12 -0.10 | 0.00 0.00 | -1.40 -1.39", "O4 | 1.43 -0.38 -1.89 | 0.01 0.01 0.00 | 0.00 0.04 | -1.41 -1.38", "O5 | -0.42 2.64 -2.66 | 0.01 -0.01 0.01 | 0.00 0.00 | -1.44 -1.44", "O6 | 1.58 -2.14 1.73 | 0.02 0.00 -0.02 | 0.00 0.01 | -1.40 -1.39", "O7 | -1.23 0.06 -0.23 | -0.16 0.02 -0.03 | 0.00 0.00 | -1.49 -1.44", "O8 | -1.28 -2.60 2.63 | -0.01 -0.02 0.01 | 0.00 0.00 | -1.44 -1.43", "O9 | -0.92 0.06 -2.92 | -0.02 -0.03 -0.02 | 0.00 0.00 | -1.43 -1.41", "O10 | -1.72 0.11 2.49 | -0.06 0.00 -0.04 | 0.00 0.00 | -1.44 -1.44", "O11 | 0.88 0.00 2.99 | -0.26 -0.31 0.30 | 0.00 0.03 | -0.80 -1.37", "O12 | -0.83 2.76 0.01 | 0.00 -0.03 0.00 | 0.00 0.00 | -1.42 -1.43", "Hf1 | 2.36 -1.49 3.52 | -0.11 0.05 0.02 | 0.00 0.00 | 2.75 2.75", "Hf2 | 2.73 1.59 1.04 | 0.06 0.02 -0.10 | 0.00 0.01 | 2.76 2.75", "Hf3 | -0.64 1.19 4.00 | 0.05 -0.08 0.00 | 0.00 0.00 | 2.77 2.75", "O13 | 0.23 0.34 5.73 | -0.08 0.14 0.19 | 0.00 0.00 | -1.38 -1.37"]}, "curves_in_HSE06": {"columns": "x | Q in u½Å | the cell's energy in eV above its own minimum, of Mg_Hf–Mg_Hf(-2) | of Mg_Hf–Mg_Hf(-3). Brackets mark a point that the curve leaves out, as one charge's electrons are changing their state there or before it, and a dash one that wasn't obtained.", "points": ["-0.26 | -1.51 | 2.660 | –", "-0.20 | -1.20 | 1.448 | –", "-0.14 | -0.85 | 0.630 | –", "-0.10 | -0.58 | 0.260 | (4.052)", "0.00 | 0.00 | 0.000 | (3.640)", "0.12 | 0.74 | 0.263 | 2.435", "0.25 | 1.47 | 0.815 | 1.398", "0.38 | 2.21 | 1.428 | 0.763", "0.50 | 2.95 | 1.972 | 0.402", "0.62 | 3.68 | 2.364 | 0.206", "0.75 | 4.42 | 2.566 | 0.108", "0.88 | 5.15 | 2.671 | 0.045", "1.00 | 5.89 | 2.754 | 0.000", "1.25 | 7.36 | 3.073 | 0.277", "1.36 | 8.02 | 3.369 | 0.615", "1.53 | 8.99 | (4.072) | 1.434", "1.68 | 9.91 | – | 2.646"]}, "host_crystal": {"primitive_cell_Å": ["5.1136 0.0000 -0.0068", "0.0000 5.1816 0.0000", "-0.8647 0.0000 5.2237"], "supercell_matrix": [[-1, 2, -1], [1, 2, 1], [2, -1, -1]], "nearest_image_Å": 12.4, "means_over_directions_in_r²SCAN": {"optical_permittivity": 4.55, "static_permittivity": 17.6, "mean_longitudinal_optical_phonon_meV": 83}, "masses_of_one_band_and_valley_in_HSE06": {"electron": {"density_of_states": 1.6, "harmonic_mean": 1.3}, "hole": {"density_of_states": 3.1, "harmonic_mean": 2.7}}}, "notes_on_the_results": {"notes_with_values_in_HSE06_unless_they_name_another_method": ["At the other charge's structure Mg_Hf–Mg_Hf(-2) has a lower electronic state than the one whose values are given: by 0.83 eV in HSE06 (net spin 0 μB), 1.11 eV in DD-r²SCAN (net spin 2 μB), 1.34 eV in HISS (net spin 2 μB) and 0.45 eV in r²SCAN (net spin 0 μB).", "This Mg_Hf–Mg_Hf(-3) lies 0.31 eV above the lowest that was found at that charge, and so is metastable. The level between the two charges' lowest states is at 2.17 eV from the valence band's edge.", "Mg_Hf–Mg_Hf(-3) is never the lowest charge (a negative U), by at least 0.14 eV: -2 and -4 are equal at 2.03 eV from the valence band's edge.", "In HSE06, DD-r²SCAN, HISS and r²SCAN an atom moves by over 0.6 Å, so one straight vibration describes the change only roughly.", "In r²SCAN the relaxation energy of Mg_Hf–Mg_Hf(-2) is from a calculated point that the curves leave out, where the carrier has partly spread. The extended curve passes above it, at 2.22 eV, since the spreading lowers that point and the extension can overshoot, so the hole's barrier is rough."]}, "run_times": ["HSE06 relaxation and search for lower electronic states in our DFT code, 4 runs (144 atoms): 30 to 104 s each on one H100.", "HSE06 in our DFT code: both charges' relaxations, the points of both curves, and the searches for lower electronic states (144 atoms): 330 s on one H100.", "HSE06 relaxation of the perfect supercell, and band edges in the primitive cell, in our DFT code (144 atoms): 19 s on one H200.", "HSE06 electron–phonon couplings with the band edges in our DFT code (144 atoms): 79 s on one H100.", "DD-r²SCAN in our DFT code: both charges' relaxations, the points of both curves, and the searches for lower electronic states (144 atoms): 454 s on one H100.", "DD-r²SCAN relaxation of the perfect supercell, and band edges in the primitive cell, in our DFT code (144 atoms): 17 s on one H200.", "HISS in our DFT code: both charges' relaxations, the points of both curves, and the searches for lower electronic states (144 atoms): 445 s on one H100.", "HISS relaxation of the perfect supercell, and band edges in the primitive cell, in our DFT code (144 atoms): 49 s on one H200.", "r²SCAN in our DFT code: both charges' relaxations, the points of both curves, and the searches for lower electronic states (144 atoms): 1,656 s on 32 vCPUs (AMD EPYC 9755).", "r²SCAN relaxation of the perfect supercell, and band edges in the primitive cell, in our DFT code (144 atoms): 20 s on 32 vCPUs (AMD EPYC)."]}